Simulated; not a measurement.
{"formula": "CuGaSe2", "space_group": "I-42d", "property": "point defect", "of": {"defect": "Ga on Se's site"}, "method": {"name": "r²SCAN supercell at one k-point, searched from several starting structures in PBEsol, corrected for its size, and set against HSE06's band edges, with the energies of the states that are stable or nearly so from a larger supercell of 128 atoms", "program": "VASP 6.6.1, with our DFT code for the band edges and the permittivity, and pydefect 0.10.1 for the correction", "known_error": "This sort of defect wasn't checked systematically, but donors' levels deeper than 0.1 eV were 0.4 eV from measured ones on average, and anion vacancies' 0.6 eV; formation energies were 0.5 eV off for Schottky and Frenkel pairs, nearly all in halides, and a like calculation of neutral oxygen vacancies was 0.8 eV off; those tests had no larger supercell."}, "notes": ["Charges from +3 to −3 were calculated, in a supercell of 48 atoms whose images lie 10.5 Å apart. There, at one mean-value k-point, away from Γ, VASP relaxed 38 defect structures with PBEsol, and then, with r²SCAN, the best at each charge that the defect held. A relaxation stops, often at its first step in the second functional, once it is predicted to gain under 4 meV more in the first or 8 meV in the second, and that gain is counted. One that runs out of steps may have up to 50 meV left. The size correction (after Kumagai and Oba) uses a static permittivity of 11.7 to 12.5 by axis.", "Only the nearest neighbours are listed, so longer bonds may be left out.", "The remaining notes are on the crystal's structure and ground state.", "r²SCAN puts Cu's and Ag's filled d levels too high, so such a compound's gap is typically 0.6 to 1.1 eV too narrow, and can close."], "caution": "Some of these results are doubtful; see the notes after them.", "structure": {"cell": {"a": 5.608, "c": 11.099}, "sites": [["Cu", "4a", 0, 0, 0], ["Ga", "4b", 0, 0, 0.5], ["Se", "8d", 0.2464, 0.25, 0.125]], "relaxed_in": "r²SCAN", "starting_structure": "a measured one from the Crystallography Open Database"}, "values": {"host_band_gap_eV": 1.35, "stable_charges": null, "transition_levels": [{"charges": "0/-1", "above_valence_band_eV": null, "below_conduction_band_eV": null}], "formation_energy_with_fermi_level_at_valence_band_top_eV": {"0": null, "-1": 3.33, "-2": 5.15}, "formation_energy_with_fermi_level_in_mid_gap_eV": null, "growth_for_these_energies": {"favours_the_defect": "most", "chemical_potentials_from_elements_at_0_K_eV": {"Ga": -0.47, "Se": -0.91}, "in_equilibrium_with": ["elemental Cu", "solid GaSe from the Materials Project"]}, "opposite_growth": {"chemical_potentials_from_elements_at_0_K_eV": {"Ga": -1.82, "Se": 0.0}, "in_equilibrium_with": ["elemental Se", "solid Cu₂GaSe₃ from OQMD"], "adds_to_formation_energy_eV": 2.26}, "unpaired_electrons": {"0": 1, "-1": 0}}, "ground_state": {"method": "r²SCAN", "program": "our DFT code", "energy_above_hull_meV_per_atom": 0, "magnetic_order": "none"}, "notes_on_the_results": {"notes": ["Aligned by the mean electrostatic potential, HSE06's valence-band top lies 0.58 eV below r²SCAN's, and its conduction-band bottom 0.21 eV above r²SCAN's, whose gap is 0.56 eV with the supercell's settings. Unless it is said below, a deep level stays put while those edges move, so its depth changes by that edge's shift.", "With r²SCAN, VASP also relaxed the states that are stable or nearly so in a larger supercell, of 128 atoms whose images lie 15.8 Å apart, and corrected them likewise. That changed their energies by +0.02 eV at 0 and −0.02 eV at −1. The results include those changes, while the structures, the relaxation that follows a capture and any other state's energy are the first cell's. Counting from the valence-band top, the first cell alone gave (0/−1) at 1.12 eV. Not all of that is settled.", "It isn't clear whether one of its orbitals shifts with a band edge from r²SCAN to HSE06, which leaves its donor level (between 0.65 and 1.35 eV below the conduction-band bottom) unsettled.", "At a charge of −1, it has 2 Cu at 2.36 to 2.54 Å and 2 Ga at 2.45 Å, where Se had 2 Cu at 2.41 Å and 2 Ga at 2.43 Å, and lies 0.4 Å off the site. At a charge of 0, with one unpaired electron and 35% of the atoms' spin on one Ga and one Cu, it has 2 Cu at 2.44 to 2.57 Å and 2 Ga at 2.45 Å, where Se had 2 Cu at 2.41 Å and 2 Ga at 2.43 Å, and lies 0.3 Å off the site.", "The following capture's numbers are only for information, and aren't settled, since the energy of one of its two charges isn't. At a charge of −1 the defect can capture a hole from the valence-band top, which frees 1.08 eV. The energy that the atoms then give to phonons is uncertain, since before they move the captured carrier may lie partly in a band, so it isn't given, and nor is what follows from it. Any error in HSE06's gap passes into these energies.", "This method gives each carrier all of its band edge's move from r²SCAN to HSE06, or none of it, though a carrier may really take a part. Carriers that several atoms near the defect share, or that spread widely only in the larger supercell, are given none, which may leave the calculated state too low at a charge of +2 and 0. Carriers in a wide orbital are given all of it, which raises the calculated state by 2.3 eV at a charge of +3, 1.7 eV at +2, 1.2 eV at +1 and 0.4 eV at −3, and may be too much. So the energy at a charge of +3, +2, +1, 0 or −3 turns on that, and isn't settled. That leaves the list of stable charges, the formation energy in mid-gap and the level (0/−1) unsettled.", "These numbers aren't settled, and are only for information. The charges that came out stable are 0 and −1. With the Fermi level at the valence-band top, the formation energy came out at 3.87 eV at a charge of +3, 3.15 eV at +2, 2.70 eV at +1, 2.25 eV at 0 and 7.86 eV at −3. Counted from the valence-band top, the runs put the level (0/−1) at 1.08 eV. In mid-gap the formation energy came out at 2.25 eV."]}, "run_times": {"this_property": ["Our DFT code, r²SCAN single point (8 atoms, 75 k-points): 12 s on 4 vCPUs (Intel Xeon).", "Our DFT code, HSE06 single point with band energies (8 atoms, 5×5×5 k-mesh, bands at 1 k-point): 2.5 min on 16 vCPUs (Intel Xeon).", "Our DFT code, r²SCAN single point with band energies (8 atoms, 5×5×5 k-mesh, bands at 4 k-points): 17 s on 4 vCPUs (Intel Xeon).", "Our DFT code, r²SCAN DFPT Γ-point phonons, permittivity and Born charges with their ground state (8 atoms, 245 k-points, 245-point k-mesh for the density and further k-points of its own for the field's response): 2.4 min on 16 vCPUs (Intel Xeon).", "pydefect, finite-size charge corrections, 43 runs: 1 to 3 s each on 4 vCPUs, summing to 1.7 min.", "Its runs, timed or not, include those on the perfect crystal, and any on an element, but not those behind its hull of competing phases."]}}